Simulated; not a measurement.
{"formula": "Au4SnSb2", "space_group": "C2/c", "property": "orbital make-up of the electronic states", "method": {"name": "r²SCAN, with Löwdin's projections of the states", "program": "our DFT code", "known_error": "In our tests on 61 crystals, our DFT code and VASP agreed within 0.05 eV on a centre and 1 point on a share nine times in ten, but another choice of orbitals often changes a share by 10 to 60% of itself, and typically moves a centre by 0.1 eV, or by 0.3 for an early metal's d and 0.7 for a metal's p."}, "notes": ["Our DFT code projects the states on free atoms' orbitals, made orthogonal by Löwdin's method, and our own script averages over energy, so counts and shares are approximate.", "A shell's centre is the mean energy of the middle 80% of its filled states, over all its element's atoms, and its marks are the means around their 10% and 90% points. Its count includes its share of the bonds, so a formally empty shell has one too.", "Energies are from the Fermi level, and states are counted down to −12 eV, or −17 for Sn 5s, Sn 5p, Sb 5s and Sb 5p. A shell may have gaps between its marks, so its centre is a mean and needn't be a level. Weight in a distant band can pull a mark far out, and the centre too.", "Densities of states are of both spins, and are converged to about 5%, except beside narrow peaks and in dips. Those at the Fermi level are averaged over about 0.1 eV, so beside a steep edge they take in its tail.", "The rest of the states lies in shells that aren't named, such as most elements' outer s, or in no orbital, as between the atoms. Most metals' empty p shells aren't projected on, so their neighbours' counts and shares take in part of that weight.", "These states are calculated without spin–orbit coupling, which would split Au 5d, Sb 5p and Sn 5p."], "values": {"filled_shells": {"Au 5d": {"electrons_per_atom": 9.7, "centre_eV": -4.78, "lower_mark_eV": -6.3, "upper_mark_eV": -3.2}, "Sn 5s": {"electrons_per_atom": 1.7, "centre_eV": -7.16, "lower_mark_eV": -9.8, "upper_mark_eV": -1.6}, "Sn 5p": {"electrons_per_atom": 2.6, "centre_eV": -4.02, "lower_mark_eV": -7.7, "upper_mark_eV": -0.7}, "Sb 5s": {"electrons_per_atom": 1.8, "centre_eV": -9.4, "lower_mark_eV": -11.6, "upper_mark_eV": -2.9}, "Sb 5p": {"electrons_per_atom": 3.3, "centre_eV": -3.61, "lower_mark_eV": -7.2, "upper_mark_eV": -0.7}}, "states_at_the_fermi_level_per_eV_per_atom": 0.32, "mean_states_per_eV_per_atom_in_ranges_from_the_fermi_level": {"−1.5 to 0 eV": 0.37, "−0.3 to 0 eV": 0.32, "0 to 0.3 eV": 0.36, "0 to 1.5 eV": 0.37}, "shares_at_the_fermi_level_percent": {"Sb 5p": 40, "Sn 5p": 16, "Au 5d": 16, "Sb 5s": 5, "Sn 5s": 4, "the rest": 20}, "states_at_the_fermi_level_per_eV_per_atom_of_its_element": {"Au 5d": 0.088, "Sn 5s": 0.088, "Sn 5p": 0.35, "Sb 5s": 0.051, "Sb 5p": 0.44}}, "structure": {"cell": {"a": 13.299, "b": 6.71, "c": 7.222, "beta": 105.39}, "sites": [["Au", "8f", 0.0918, 0.0211, 0.1628], ["Au", "8f", 0.1004, 0.3231, 0.4387], ["Sn", "4e", 0, 0.6659, 0.25], ["Sb", "8f", 0.2125, 0.3689, 0.1453]], "relaxed_in": "r²SCAN", "starting_structure": "a calculated one from the Alexandria database"}, "ground_state": {"method": "r²SCAN", "program": "our DFT code", "energy_above_hull_meV_per_atom": 56, "magnetic_order": "none"}, "notes_on_the_results": {"notes": ["Within 1.5 eV of the Fermi level the density of states, per eV and atom and averaged over about 0.1 eV, is highest (0.44) at +1.45 eV. Within 1.5 eV of the Fermi level it is lowest (0.28) at −0.30 eV."]}, "run_times": {"this_property": ["Our DFT code, r²SCAN single point with density of states (14 atoms, 180 k-points, 1,210-point k-mesh for the density of states): 73 s on 16 vCPUs (AMD EPYC)."]}}